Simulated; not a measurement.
{"formula": "La3Ir4Ga2", "space_group": "C2/m", "property": "relaxed structure and formation energy", "method": {"name": "r²SCAN", "program": "our DFT code", "known_error": "On alloys and other crystals with few anions or none in our tests, it missed measured formation enthalpies by 0.05 eV per atom and volumes by 1.5% on average. Its competing phases and elements may have used any of our builds. Put on one zero, their energies agreed within 0.13 meV per atom in nine of ten, but about one magnetic run in fifty ended in another state."}, "notes": ["The values with spin–orbit coupling rest on a further run, with no atom moved. All the others leave it out. In our tests on six compounds, our DFT code and VASP differed by 0.01 eV per atom on average in the coupling's effect on the formation energy.", "The hull is built from a list of measured and predicted phases of these elements, in the same method. Most of those were relaxed by a learned potential and then loosely by DFT, which in a few left the potential's cell as it was.", "In our tests the cohesive energies of 22 transition metals missed by 0.4 eV per atom on average, and a compound carries its elements' errors in proportion.", "The states at the Fermi level are averaged over about 0.1 eV.", "A label such as La1 counts that element's sites, in the structure's order.", "The formation energy is relative to double hcp La, fcc Ir and α-Ga.", "Our list of phases has no other structure of this formula, so none was compared."], "values": {"formation_energy_eV_per_atom": -0.755, "energy_above_hull_meV_per_atom": 78, "cohesive_energy_eV_per_atom": 5.86, "band_gap_eV": 0.0, "states_at_fermi_level_per_eV_per_atom": 0.58, "unenhanced_sommerfeld_coefficient_mJ_per_K2_per_mol_of_atoms": 1.37, "density_g_per_cm3": 11.36, "volume_Å3_per_atom": 21.52, "magnetic_order": "none", "formation_energy_with_spin_orbit_eV_per_atom": -0.738, "band_gap_with_spin_orbit_eV": 0.0, "states_at_fermi_level_with_spin_orbit_per_eV_per_atom": 0.6, "dimensions_of_bonding": 3, "is_polar": false, "nearest_neighbours_Å": {"Ir–Ga": 2.53, "La–Ir": 2.91}, "neighbours": {"La1": "8 Ir (2 at 3.16, 4 at 3.17 and 2 at 3.49 Å), 6 Ga at 3.59 Å and 4 La at 3.97 Å", "La2": "6 Ir at 2.91 to 3.12 Å, 4 Ga (1 at 3.29, 2 at 3.45 and 1 at 3.51 Å) and 5 La (1 at 3.55, 2 at 3.83 and 2 at 3.97 Å)", "Ir1": "2 Ga at 2.60 Å, 2 Ir at 2.81 and 2.87 Å and 6 La at 3.06 to 3.49 Å", "Ir2": "3 Ga (2 at 2.53 and 1 at 2.63 Å), 3 Ir (2 at 2.75 and 1 at 2.87 Å) and 4 La (1 at 2.91, 1 at 3.16 and 2 at 3.17 Å)", "Ga": "5 Ir (2 at 2.53, 2 at 2.60 and 1 at 2.63 Å) and 7 La at 3.29 to 3.59 Å [icosahedron]"}, "lowest_mixture_of_other_formulas": [{"formula": "La2Ir2Ga", "space_group": "C2/c", "share_of_atoms": 0.556, "formation_energy_eV_per_atom": -0.852, "structure_is_from": "Alexandria"}, {"formula": "LaIr2Ga2", "space_group": "P4/nmm", "share_of_atoms": 0.278, "formation_energy_eV_per_atom": -0.823, "structure_is_from": "OQMD"}, {"formula": "LaIr2", "space_group": "Fd-3m", "share_of_atoms": 0.167, "formation_energy_eV_per_atom": -0.781, "structure_is_from": "the Materials Project"}], "energy_above_that_mixture_meV_per_atom": 78}, "structure": {"cell": {"a": 10.581, "b": 4.238, "c": 8.746, "beta": 99.03}, "sites": [["La", "2a", 0, 0, 0], ["La", "4i", 0.3799, 0, 0.6208], ["Ir", "4i", 0.0925, 0, 0.6343], ["Ir", "4i", 0.2783, 0, 0.911], ["Ga", "4i", 0.3179, 0, 0.215]], "relaxed_in": "r²SCAN", "before_relaxation": {"source": "a calculated one from the Open Quantum Materials Database", "space_group": "C2/m", "cell": {"a": 10.573, "b": 4.267, "c": 8.762, "beta": 98.49}, "sites": [["La", "2a", 0, 0, 0], ["La", "4i", 0.3778, 0, 0.621], ["Ir", "4i", 0.0889, 0, 0.6335], ["Ir", "4i", 0.279, 0, 0.9108], ["Ga", "4i", 0.3207, 0, 0.2152]]}}, "notes_on_the_results": {"notes": ["DFT reaches this structure both by itself and after a learned potential has taken the relaxation's first steps. No distortion of lower symmetry was looked for, except any that an order of spins or orbitals brings, so the crystal may be unstable against one.", "No lower state came from starting with parallel or opposed spins."]}, "run_times": {"relaxation_and_ground_state": ["The learned potential PET-MAD, first guess at the structure, which DFT may not use (9 atoms): 11 s on 4 vCPUs (AMD EPYC).", "Our DFT code, r²SCAN single point, 4 runs (9 atoms): from 19 s (192 k-points, light settings) to 22 s (200 k-points, light settings) on 4 vCPUs (Intel Xeon), summing to 82 s.", "Our DFT code, r²SCAN single point, 9 runs: from 9 s (9 atoms, 200 k-points, spin-polarised, light settings) to 21 s (18 atoms, 96 k-points, spin-polarised, light settings) on 16 vCPUs (Intel Xeon), summing to 2.2 min.", "Our DFT code, r²SCAN relaxation, 2 runs (9 atoms): 15 s (96 k-points, 5 steps) and 31 s (200 k-points, 8 steps) on 16 vCPUs (Intel Xeon).", "Our DFT code, r²SCAN single point with band energies (9 atoms, 240 k-points, bands at 347 k-points): 31 s on 16 vCPUs (Intel Xeon).", "Our DFT code, r²SCAN single point with density of states (9 atoms, 98 k-points, 784-point k-mesh for the density of states): 22 s on 16 vCPUs (Intel Xeon).", "Our DFT code, r²SCAN+SOC single point with density of states (9 atoms, 98 k-points, 784-point k-mesh for the density of states): 66 s on 16 vCPUs (Intel Xeon).", "Together these used 85 vCPU-minutes."]}}